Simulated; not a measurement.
{"formula": "BaZrBi2", "space_group": "R-3m", "property": "Bader charges", "method": {"name": "r²SCAN+rVV10, with Bader's analysis of the density", "program": "our DFT code", "known_error": "In our tests on over 100 crystals, our DFT code's and VASP's mean charges of an element differed by 0.01 e in the median, and by about 0.3 e at most, in perchlorates, where our DFT code's match a calculation with all the electrons."}, "notes": ["A Bader charge is not an oxidation state: in a salt it's usually smaller, and in an alloy it also counts how the atoms share the space.", "Our own script averages the atoms' charges, and gives any maximum of the density on a bond between two like atoms of a non-metal or metalloid to those atoms.", "Electrons between the atoms, as in an electride, count as an atom's unless the density has a maximum there.", "The values leave out spin–orbit coupling."], "structure": {"cell": {"a": 4.436, "c": 23.899}, "sites": [["Ba", "3a", 0, 0, 0], ["Zr", "3b", 0, 0, 0.5], ["Bi", "6c", 0, 0, 0.235]], "relaxed_in": "r²SCAN+rVV10", "starting_structure": "a calculated one from the Alexandria database"}, "values": {"mean_charges_e": {"Ba": 1.21, "Zr": 1.52, "Bi": -1.37}, "mean_basin_volumes_Å3": {"Ba": 29.5, "Zr": 17.9, "Bi": 44.2}}, "ground_state": {"method": "r²SCAN+rVV10", "program": "our DFT code", "energy_above_hull_meV_per_atom": 22, "magnetic_order": "none"}, "notes_on_the_results": {"notes": ["The remaining notes are on the crystal's structure and ground state.", "Spin–orbit coupling takes the ground state's density of states at the Fermi level from 0.20 to 0.26 per eV per atom."]}, "run_times": {"this_property": ["Our DFT code, r²SCAN+rVV10 single point with Bader charges (4 atoms, 1,728 k-points): 25 s on 4 vCPUs (AMD EPYC)."]}}